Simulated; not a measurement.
{"formula": "SiC", "space_group": "P6_3mc", "property": "point defect", "of": {"defect": "C on Si's site"}, "method": {"name": "r²SCAN supercell at one k-point, searched from several starting structures in PBEsol, corrected for its size, and set against HSE06's band edges, with the energies of the states that are stable or nearly so from a larger supercell of 156 atoms", "program": "VASP 6.6.1, with our DFT code for the band edges and the permittivity, and pydefect 0.10.1 for the correction", "known_error": "This sort of defect wasn't checked systematically, but donors' levels deeper than 0.1 eV were 0.4 eV from measured ones on average, and anion vacancies' 0.6 eV; formation energies were 0.5 eV off for Schottky and Frenkel pairs, nearly all in halides, and a like calculation of neutral oxygen vacancies was 0.8 eV off; those tests had no larger supercell."}, "notes": ["Charges from +2 to −2 were calculated, in a supercell of 64 atoms whose images lie 9.6 Å apart. There, at one mean-value k-point, away from Γ, VASP relaxed 18 defect structures with PBEsol, and then, with r²SCAN, the best at each charge that the defect held. A relaxation stops, often at its first step in the second functional, once it is predicted to gain under 4 meV more in the first or 8 meV in the second, and that gain is counted. One that runs out of steps may have up to 50 meV left. The size correction (after Kumagai and Oba) uses a static permittivity of 9.6 to 10.7 by axis.", "An electron that might trap itself beside it wasn't sought. Only the nearest neighbours are listed, so longer bonds may be left out. HSE06 often makes so wide a gap too narrow, by a few tenths of an eV or, in the widest, by over 2 eV, so levels may lie further from one edge or both than is given, and one just inside the true gap may be missed. The edges' error also passes into the formation energies of charged states, and of those with a shallow or localised carrier.", "The remaining notes are on the crystal's structure and ground state.", "The gap in r²SCAN is typically 20 to 30% too narrow, by our tests."], "caution": "Some of these results are doubtful; see the notes after them.", "values": {"host_band_gap_eV": 3.16, "stable_charges": [0], "transition_levels": [], "formation_energy_with_fermi_level_at_valence_band_top_eV": {"0": 3.27, "-1": 7.0, "-2": 10.47}, "formation_energy_with_fermi_level_in_mid_gap_eV": 3.27, "growth_for_these_energies": {"favours_the_defect": "most", "chemical_potentials_from_elements_at_0_K_eV": {"C": 0.0, "Si": -0.59}, "in_equilibrium_with": ["elemental C"]}, "opposite_growth": {"chemical_potentials_from_elements_at_0_K_eV": {"C": -0.59, "Si": 0.0}, "in_equilibrium_with": ["elemental Si"], "adds_to_formation_energy_eV": 1.18}}, "structure": {"cell": {"a": 3.075, "c": 5.048}, "sites": [["Si", "2b", "1/3", "2/3", 0], ["C", "2b", "1/3", "2/3", 0.3758]], "relaxed_in": "r²SCAN", "starting_structure": "a measured one from the Crystallography Open Database"}, "ground_state": {"method": "r²SCAN", "program": "our DFT code", "energy_above_hull_meV_per_atom": 0, "magnetic_order": "none"}, "notes_on_the_results": {"notes": ["Aligned by the mean electrostatic potential, HSE06's valence-band top lies 0.48 eV below r²SCAN's, and its conduction-band bottom 0.02 eV above r²SCAN's, whose gap is 2.66 eV with the supercell's settings. Unless it is said below, a deep level stays put while those edges move, so its depth changes by that edge's shift.", "With r²SCAN, VASP also relaxed the states that are stable or nearly so in a larger supercell, of 156 atoms whose images lie 12.2 Å apart, and corrected them likewise. That changed their energies by −0.04 eV at 0. The results include those changes, while the structures and any other state's energy are the first cell's. Counting from the valence-band top, the first cell alone gave no level in the gap.", "The defect is neutral at every Fermi level, with no level in the gap.", "At a charge of 0, it has 4 C at 1.66 to 1.69 Å, where Si had 4 C at 1.89 Å.", "With the Fermi level at the valence-band top, the formation energy is 4.58 eV at a charge of +2. By these runs that charge is never stable, and in a larger cell the defect may not keep it.", "Another form of this crystal is 4 meV per atom lower, so this one may be unstable to a distortion that this supercell can't hold.", "The remaining notes are on the crystal's structure and ground state.", "Another structure of this formula is level with the crystal within the error of its estimate. The estimate rests on a stored DFT result in VASP's r²SCAN, shifted by a fit to the scale of our DFT code's r²SCAN. Only the shift depends on a structure that a learned potential relaxed."]}, "run_times": {"this_property": ["Our DFT code, r²SCAN single point (4 atoms, 320 k-points): 3 s on 4 vCPUs (AMD EPYC).", "Our DFT code, HSE06 single point with band energies (4 atoms, 320 k-points, bands at 1 k-point): 7 s on 16 vCPUs (AMD EPYC).", "Our DFT code, r²SCAN single point with band energies (4 atoms, 600 k-points, bands at 4 k-points): 3 s on 4 vCPUs (AMD EPYC).", "Our DFT code, r²SCAN DFPT Γ-point phonons, permittivity and Born charges with their ground state (4 atoms, 320 k-points, 320-point k-mesh for the density and further k-points of its own for the field's response): 12 s on 4 vCPUs (AMD EPYC).", "pydefect, finite-size charge corrections, 20 runs: 2 to 3 s each on 4 vCPUs (AMD EPYC), summing to 41 s.", "Its runs, timed or not, include those on the perfect crystal, and any on an element, but not those behind its hull of competing phases."]}}